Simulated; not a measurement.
{"material": "amorphous SiO₂/largely crystalline HfO₂ with an oxide layer of 75% Sc and 25% P", "family": "dipole layers between amorphous silica and largely crystalline hafnia", "design": {"dopant": "P", "codopant": "Sc", "share": 75}, "added_cations_1e14_per_cm2": {"P": 1.81, "Sc": 5.44}, "method": "Learned potentials made this structure. NEP89 quenched the two films, and PET-MAD relaxed them, and then, with every mass set to 25 u, melted the middle of the stack at 5000 K, held it at 3200 K for 4.5 ps, cooled it to 1400 K in 9 ps and then to 100 K, and relaxed it. r²SCAN at 500 eV (PAW, Γ point, dipole correction) then relaxed it for up to 12 steps, towards 0.12 eV/Å. Atoms tagged 0 stayed where the potentials put them, and those tagged 2 moved as one body. The undoped stacks' and crystalline oxides' values were calculated beforehand in the DFT code, with the same PAW files. A threshold shift is the vacuum step of a blank, which is the same stack with a layer of HfO₂, less this stack's. In trials with P alone, no chain of bonds joined the silica to the hafnia in 3 of 16 cells. The shift of such a cell is that of two separate faces with the oxide between them, and not of a bonded gate stack.", "check_against_measurements": "This method missed its check: for six elements, differences between mean shifts were 0.32 V off, where 0.25 was allowed and predicting no change gives 0.44. That supports a large change's direction, and not its size. The other quantities are unchecked. No measured shift was compared for P. Measured with Sc alone, in other stacks: −0.05 V for a whole film of its oxide, with fixed charge taken out (Adachi et al., ECS Transactions 11(4), 157, 2007).", "limits": "There is no silicon channel, gate metal or fixed charge, and the layer was put at the interface by hand. The potentials have no explicit long-range electrostatics. PET-MAD's energies favour large dipoles more than r²SCAN's do, so it probably exaggerates differences between layers. The slab's free faces can set its gap. The melt's height is fixed by an assumed volume for each oxide, which the added thickness mostly repeats.", "note": "This is one small glass. Its step scatters from glass to glass by 0.6 to 1.2 V, depending on the layer, so only the mean of many is a prediction. A state's shares are as the DFT code divides it among the atoms, and another division would give other shares.", "zero_of_the_shifts": "The blank only adds HfO₂ to HfO₂, which should shift nothing, yet its vacuum step lies 0.26 ± 0.05 V from that of the stack with no layer, for an unknown cause. So the zero of these shifts is unsure by about that much, and those from the blank were mostly more negative than the measured ones. This layer's mean shift is negative from the blank and positive from the stack with no layer, so the calculation doesn't show which way it moves a threshold.", "threshold_shift_of_all_cells_V": {"mean": -0.219, "standard_error": 0.077, "cells": 128, "mean_from_the_stack_with_no_layer": 0.046}, "r2SCAN": {"vacuum_step_hafnia_less_silica_eV": -1.945, "slab_gap_eV": 4.048, "highest_filled_state_shares": {"Si": 0.04, "O": 0.94, "Hf": 0.0, "Sc": 0.02, "P": 0.0}, "lowest_empty_state_shares": {"Si": 0.0, "O": 0.39, "Hf": 0.61, "Sc": 0.0, "P": 0.0}, "threshold_shift_V": 0.698, "largest_force_left_eV_per_angstrom": 0.114, "dopants": {"P": {"effective_coordination_number": 3.94, "oxygen_bond_angstrom": 1.541, "share_of_its_oxygens_on_Si": 0.25, "share_of_its_oxygens_on_Hf": 0.5}, "Sc": {"effective_coordination_number": 4.17, "oxygen_bond_angstrom": 2.046, "share_of_its_oxygens_on_Si": 0.52, "share_of_its_oxygens_on_Hf": 0.39}}, "Si_O_Si_bridges": 40, "oxygens_on_one_Si": 16, "O_O_bonds": 0}, "structure_from_the_learned_potentials": {"cell_angstrom": [10.5, 10.5, 29.0], "elements": "Si O O O O O O Si O Si O O Si O Si Si O O O O O O O Si O Si Si Si O Si O O Si O Si O O O Si Si O O O O O O Si Si O O O O O O Si Si O O O O O Si Si O O O O Si O Si O Si Hf O O Hf O O Hf Hf Hf O O Hf O O Hf O O O O O O Hf Hf O O Hf O O O O O O O O Hf O O Hf O O Hf Hf O O Hf O O O O O O Hf O Hf O O O Hf O O O Hf Hf Hf Hf O O O O O Hf Hf O O O O O O Sc O O Sc O O O Sc O O Sc O P Sc P Sc", "tags": "1110101010101110100110010101011000111110100101100001110011010011010000012111122211122211212122121112111211122212212212112221211112122121212122221111111111111111111111", "positions_angstrom": [[6.842, 4.82, 14.229], [4.337, 0.884, 11.869], [9.825, 9.413, 14.086], [4.388, 4.452, 6.106], [3.13, 8.532, 11.674], [7.135, 4.186, 6.039], [10.302, 2.186, 11.781], [8.097, 5.47, 6.414], [7.56, 3.874, 10.233], [2.338, 1.19, 5.85], [6.282, 1.245, 9.821], [5.652, 2.505, 7.483], [5.985, 7.495, 9.635], [7.214, 6.464, 9.833], [1.238, 5.949, 12.32], [0.326, 8.301, 8.475], [6.036, 9.777, 13.179], [5.387, 7.601, 8.084], [7.51, 8.94, 7.017], [1.119, 10.03, 11.723], [4.86, 7.377, 13.253], [2.685, 3.723, 7.818], [7.8, 0.941, 7.608], [0.999, 3.038, 11.172], [9.202, 10.196, 5.462], [6.688, 3.379, 11.549], [0.176, 9.542, 5.793], [3.944, 7.145, 11.952], [9.549, 5.746, 5.714], [3.966, 2.195, 10.995], [7.581, 6.226, 14.494], [5.148, 8.707, 5.822], [6.307, 1.23, 8.255], [0.181, 9.492, 7.407], [1.64, 8.64, 11.059], [8.281, 9.1, 16.338], [9.504, 8.341, 9.491], [4.793, 6.964, 10.592], [7.364, 5.028, 9.134], [5.132, 10.328, 6.078], [6.826, 4.575, 12.639], [1.743, 5.409, 5.878], [5.978, 4.854, 8.32], [2.505, 2.567, 11.779], [0.517, 6.892, 7.685], [3.52, 1.879, 9.479], [6.662, 9.21, 16.552], [0.481, 6.482, 6.111], [0.49, 7.967, 5.325], [2.345, 2.781, 5.393], [3.814, 0.568, 5.533], [6.84, 8.8, 10.249], [1.594, 8.643, 9.442], [0.826, 4.614, 11.505], [2.765, 4.144, 6.248], [6.256, 7.944, 6.753], [8.665, 10.124, 11.396], [6.578, 8.17, 17.816], [8.501, 5.274, 7.99], [5.072, 3.358, 11.159], [6.557, 0.323, 5.415], [7.849, 10.387, 6.346], [5.221, 8.749, 14.024], [2.886, 5.969, 12.322], [1.267, 0.123, 5.221], [1.063, 2.713, 9.575], [5.297, 0.058, 7.704], [2.272, 2.344, 8.564], [1.971, 1.234, 7.434], [5.749, 4.013, 6.929], [7.004, 6.656, 6.134], [8.475, 8.594, 10.758], [10.037, 2.171, 23.344], [4.141, 2.412, 19.037], [10.139, 3.633, 19.371], [0.743, 5.524, 19.589], [10.066, 0.895, 19.613], [3.64, 3.92, 23.771], [2.197, 7.418, 22.249], [4.788, 5.668, 23.337], [3.337, 8.907, 19.246], [1.782, 2.38, 17.656], [4.812, 7.793, 19.758], [10.036, 5.67, 23.353], [6.037, 5.669, 21.752], [6.079, 0.418, 23.718], [1.293, 2.023, 19.526], [9.888, 7.038, 16.212], [8.888, 7.421, 23.779], [2.059, 0.137, 20.009], [8.891, 0.427, 23.779], [10.396, 4.114, 16.044], [8.889, 3.919, 23.774], [4.786, 9.166, 23.343], [10.47, 9.246, 19.683], [0.787, 9.163, 21.767], [4.718, 5.209, 18.623], [8.648, 7.438, 17.805], [7.758, 5.594, 17.927], [0.83, 3.922, 23.717], [7.335, 7.28, 20.179], [1.09, 1.367, 13.963], [7.345, 3.939, 20.174], [3.315, 9.167, 21.955], [9.966, 7.016, 19.286], [5.923, 8.379, 15.405], [10.139, 0.405, 12.636], [8.567, 2.171, 21.955], [0.831, 0.42, 23.717], [7.453, 7.42, 22.246], [7.194, 2.018, 12.222], [3.639, 7.418, 23.77], [10.038, 9.17, 23.354], [6.362, 5.619, 19.551], [8.566, 9.172, 21.968], [3.311, 5.669, 21.954], [8.56, 2.309, 19.643], [0.794, 2.169, 21.762], [1.71, 5.446, 17.881], [7.167, 0.71, 19.961], [0.785, 5.673, 21.765], [3.318, 2.167, 21.96], [6.08, 3.925, 23.718], [3.324, 3.968, 18.067], [3.64, 0.416, 23.773], [6.487, 9.108, 19.665], [9.899, 1.238, 16.282], [2.143, 3.913, 20.045], [1.917, 7.593, 20.056], [7.454, 0.421, 22.251], [4.868, 10.3, 19.195], [8.565, 5.671, 21.964], [6.079, 7.415, 23.713], [10.177, 9.856, 16.058], [7.45, 3.922, 22.245], [5.711, 1.483, 18.36], [4.786, 2.168, 23.35], [3.754, 9.444, 14.599], [6.04, 2.175, 21.767], [6.124, 0.18, 16.868], [0.83, 7.421, 23.727], [6.04, 9.164, 21.76], [2.202, 3.918, 22.245], [2.203, 0.417, 22.246], [4.864, 3.031, 16.693], [2.282, 7.525, 15.462], [8.632, 7.609, 12.016], [7.574, 2.49, 17.95], [1.735, 10.016, 15.691], [3.441, 8.926, 17.182], [6.528, 0.315, 11.548], [3.902, 2.381, 14.45], [0.831, 7.312, 11.524], [9.141, 7.296, 13.875], [2.956, 4.244, 15.843], [0.452, 9.178, 17.83], [5.185, 4.611, 14.689], [2.956, 0.956, 13.402], [0.461, 6.058, 13.756], [8.576, 9.162, 19.09], [0.987, 5.881, 15.885], [7.533, 3.7, 15.152], [4.279, 3.553, 15.357], [8.483, 3.952, 16.759], [2.778, 8.907, 15.797], [0.873, 2.405, 15.811]]}, "structure_after_r2SCAN": {"cell_angstrom": [10.5, 10.5, 29.0], "elements": "Si O O O O O O Si O Si O O Si O Si Si O O O O O O O Si O Si Si Si O Si O O Si O Si O O O Si Si O O O O O O Si Si O O O O O O Si Si O O O O O Si Si O O O O Si O Si O Si Hf O O Hf O O Hf Hf Hf O O Hf O O Hf O O O O O O Hf Hf O O Hf O O O O O O O O Hf O O Hf O O Hf Hf O O Hf O O O O O O Hf O Hf O O O Hf O O O Hf Hf Hf Hf O O O O O Hf Hf O O O O O O Sc O O Sc O O O Sc O O Sc O P Sc P Sc", "tags": "1110101010101110100110010101011000111110100101100001110011010011010000012111122211122211212122121112111211122212212212112221211112122121212122221111111111111111111111", "positions_angstrom": [[6.946, 4.765, 14.114], [4.372, 0.849, 11.802], [9.929, 9.399, 13.965], [4.388, 4.452, 6.106], [3.189, 8.515, 11.658], [7.135, 4.186, 6.039], [10.321, 2.223, 11.796], [8.097, 5.47, 6.414], [7.582, 3.815, 10.164], [2.338, 1.19, 5.85], [6.292, 1.276, 9.814], [5.652, 2.505, 7.483], [6.003, 7.474, 9.613], [7.217, 6.434, 9.845], [1.286, 5.951, 12.239], [0.326, 8.301, 8.475], [6.201, 9.693, 13.07], [5.387, 7.601, 8.084], [7.51, 8.94, 7.017], [1.213, 10.064, 11.673], [4.985, 7.299, 13.147], [2.685, 3.723, 7.818], [7.8, 0.941, 7.608], [1.026, 3.037, 11.148], [9.202, 10.196, 5.462], [6.732, 3.36, 11.497], [0.176, 9.542, 5.793], [3.992, 7.108, 11.896], [9.549, 5.746, 5.714], [3.994, 2.189, 10.974], [7.701, 6.144, 14.47], [5.148, 8.707, 5.822], [6.307, 1.23, 8.255], [0.181, 9.492, 7.407], [1.708, 8.656, 11.021], [8.46, 9.073, 16.184], [9.514, 8.314, 9.476], [4.785, 6.924, 10.516], [7.373, 5.011, 9.121], [5.132, 10.328, 6.078], [6.929, 4.607, 12.518], [1.743, 5.409, 5.878], [5.978, 4.854, 8.32], [2.53, 2.553, 11.754], [0.517, 6.892, 7.685], [3.54, 1.898, 9.46], [6.842, 9.163, 16.384], [0.481, 6.482, 6.111], [0.49, 7.967, 5.325], [2.345, 2.781, 5.393], [3.814, 0.568, 5.533], [6.863, 8.78, 10.218], [1.62, 8.65, 9.411], [0.867, 4.63, 11.412], [2.765, 4.144, 6.248], [6.256, 7.944, 6.753], [8.713, 10.118, 11.327], [6.766, 8.129, 17.649], [8.501, 5.274, 7.99], [5.1, 3.346, 11.171], [6.557, 0.323, 5.415], [7.849, 10.387, 6.346], [5.384, 8.664, 13.9], [2.925, 5.952, 12.278], [1.267, 0.123, 5.221], [1.056, 2.677, 9.566], [5.297, 0.058, 7.704], [2.272, 2.344, 8.564], [1.971, 1.234, 7.434], [5.749, 4.013, 6.929], [7.004, 6.656, 6.134], [8.49, 8.579, 10.73], [10.25, 2.123, 23.145], [4.275, 2.336, 18.86], [10.329, 3.584, 19.195], [0.909, 5.447, 19.4], [10.265, 0.849, 19.438], [3.852, 3.872, 23.571], [2.41, 7.37, 22.05], [5.001, 5.62, 23.138], [3.552, 8.84, 19.071], [1.942, 2.349, 17.48], [5.029, 7.726, 19.567], [10.248, 5.622, 23.153], [6.25, 5.621, 21.553], [6.292, 0.37, 23.519], [1.496, 1.968, 19.346], [10.066, 7.042, 16.065], [9.1, 7.373, 23.58], [2.26, 0.084, 19.822], [9.104, 0.379, 23.58], [10.514, 4.122, 15.908], [9.101, 3.871, 23.575], [4.999, 9.118, 23.143], [10.681, 9.213, 19.5], [1.0, 9.115, 21.568], [4.923, 5.11, 18.438], [8.83, 7.393, 17.656], [7.938, 5.555, 17.755], [1.043, 3.874, 23.518], [7.558, 7.237, 19.981], [1.161, 1.328, 13.893], [7.552, 3.91, 19.984], [3.528, 9.119, 21.756], [10.187, 6.979, 19.098], [6.106, 8.297, 15.267], [10.186, 0.402, 12.558], [8.779, 2.123, 21.756], [1.044, 0.372, 23.518], [7.665, 7.372, 22.046], [7.23, 2.017, 12.21], [3.852, 7.37, 23.57], [10.251, 9.122, 23.155], [6.548, 5.588, 19.366], [8.778, 9.124, 21.769], [3.524, 5.621, 21.754], [8.744, 2.26, 19.44], [1.007, 2.121, 21.562], [1.888, 5.401, 17.704], [7.374, 0.663, 19.773], [0.998, 5.625, 21.566], [3.531, 2.119, 21.761], [6.293, 3.877, 23.518], [3.491, 3.922, 17.884], [3.853, 0.368, 23.574], [6.702, 9.076, 19.479], [10.066, 1.232, 16.2], [2.344, 3.875, 19.854], [2.137, 7.546, 19.875], [7.666, 0.373, 22.052], [5.063, 10.25, 19.027], [8.777, 5.623, 21.765], [6.292, 7.367, 23.514], [10.343, 9.862, 15.918], [7.663, 3.874, 22.046], [5.859, 1.44, 18.175], [4.999, 2.12, 23.15], [3.939, 9.371, 14.461], [6.253, 2.127, 21.568], [6.289, 0.126, 16.69], [1.042, 7.373, 23.528], [6.253, 9.116, 21.561], [2.414, 3.87, 22.045], [2.415, 0.369, 22.047], [4.989, 2.954, 16.514], [2.518, 7.41, 15.304], [8.658, 7.607, 11.992], [7.713, 2.467, 17.783], [1.882, 9.877, 15.446], [3.612, 8.884, 17.007], [6.585, 0.32, 11.495], [4.015, 2.266, 14.298], [0.882, 7.341, 11.492], [9.225, 7.276, 13.825], [3.062, 4.141, 15.659], [0.664, 9.164, 17.656], [5.282, 4.521, 14.521], [2.992, 0.825, 13.314], [0.522, 6.038, 13.672], [8.783, 9.127, 18.91], [1.128, 5.854, 15.742], [7.628, 3.589, 14.976], [4.384, 3.452, 15.177], [8.594, 3.925, 16.564], [2.959, 8.81, 15.625], [1.006, 2.432, 15.666]]}, "run_times": ["melt and quench of 2 cells with the learned potential PET-MAD, 64 runs (166 atoms): 2,189 to 5,757 s each on 4 vCPUs (AMD EPYC, Intel Xeon).", "r²SCAN relaxation, 128 runs (166 atoms): 149 to 872 s each on 16 vCPUs (AMD EPYC, Intel Xeon).", "HSE06 single point, 4 runs (166 atoms): 520 to 951 s each on 16 vCPUs (AMD EPYC, Intel Xeon)."]}